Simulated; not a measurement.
{"formula": "Ba6IrO2", "space_group": "C2/c", "property": "Bader charges", "method": {"name": "r²SCAN+rVV10, with Bader's analysis of the density", "program": "our DFT code", "known_error": "In our tests on over 100 crystals, our DFT code's and VASP's mean charges of an element differed by 0.01 e in the median, and by about 0.3 e at most, in perchlorates, where our DFT code's match a calculation with all the electrons."}, "notes": ["Sites are numbered by element in the order of the structure's list, and are given only where an element's atoms differ by 0.05 e or more.", "A Bader charge is not an oxidation state: in a salt it's usually smaller, and in an alloy it also counts how the atoms share the space.", "Our own script averages the atoms' charges, and gives any maximum of the density on a bond between two like atoms of a non-metal or metalloid to those atoms.", "Electrons between the atoms, as in an electride, count as an atom's unless the density has a maximum there.", "The values leave out spin–orbit coupling.", "The remaining notes are on the crystal's structure and ground state.", "r²SCAN+rVV10 can give a metal moments that are too large, or that the real one lacks, and can choose the wrong order."], "caution": "The crystal's structure or ground state is in some doubt; see the notes after the results.", "values": {"mean_charges_e": {"Ba": 0.84, "Ir": -2.1, "O": -1.46}, "charges_of_unlike_sites_e": {"Ba1": 1.28, "Ba2": 0.47, "Ba3": 0.76}, "mean_basin_volumes_Å3": {"Ba": 49.3, "Ir": 47.4, "O": 20.2}}, "structure": {"cell": {"a": 15.711, "b": 13.194, "c": 7.849, "beta": 109.53}, "sites": [["Ba", "8f", 0.1023, 0.0672, 0.4811], ["Ba", "8f", 0.1162, 0.4321, 0.6346], ["Ba", "8f", 0.1175, 0.2553, 0.1134], ["Ir", "4e", 0, 0.4122, 0.25], ["O", "8f", 0.0686, 0.0844, 0.1366]], "relaxed_in": "r²SCAN+rVV10", "starting_structure": "a calculated one from the Alexandria database"}, "ground_state": {"method": "r²SCAN+rVV10", "program": "our DFT code", "energy_above_hull_meV_per_atom": 82, "magnetic_order": "ferromagnetic", "kind_of_order_is_decided_in_this_method": false}, "notes_on_the_results": {"notes": ["The remaining notes are on the crystal's structure and ground state.", "The magnetic order is undecided, since no order with opposed spins was tried."]}, "run_times": {"this_property": ["Our DFT code, r²SCAN+rVV10 single point with Bader charges (18 atoms, 120 k-points, spin-polarised): 4.4 min on 16 vCPUs (AMD EPYC)."]}}